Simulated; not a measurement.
{"formula": "La2Sc3Ga4", "space_group": "P2_1/c", "property": "relaxed structure and formation energy", "method": {"name": "r²SCAN", "program": "dft", "known_error": "On alloys and other crystals with few anions or none in our tests, it missed measured formation enthalpies by 0.05 eV per atom and volumes by 1.5% on average. Its competing phases and elements may have used any of our builds. Put on one zero, their energies agreed within 0.13 meV per atom in nine of ten, but about one magnetic run in fifty ended in another state."}, "notes": ["A learned potential took the relaxation's first steps, and DFT finished it. No distortion of lower symmetry was looked for, except any that an order of spins or orbitals brings, so the crystal may be unstable against one.", "The hull is built from a list of measured and predicted phases of these elements, in the same method. Most of those were relaxed by a learned potential and then loosely by DFT, which in a few left the potential's cell as it was.", "In our tests the cohesive energies of 22 transition metals missed by 0.4 eV per atom on average, and a compound carries its elements' errors in proportion.", "The states at the Fermi level are averaged over about 0.1 eV.", "A label such as Sc1 counts that element's sites, in the structure's order.", "The formation energy is relative to double hcp La, hcp Sc (ferromagnetic in r²SCAN, unlike the real metal; the moments lower that metal by about 40 meV per Sc atom) and α-Ga.", "Our list of phases has no other structure of this formula, so none was compared."], "structure": {"cell": {"a": 7.789, "b": 7.713, "c": 7.479, "beta": 107.92}, "sites": [["La", "4e", 0.3075, 0.1734, 0.4264], ["Sc", "2a", 0, 0, 0], ["Sc", "4e", 0.2486, 0.6752, 0.2509], ["Ga", "4e", -0.0003, 0.119, 0.6261], ["Ga", "4e", 0.4183, 0.54, 0.6262]], "relaxed_in": "r²SCAN", "before_relaxation": {"source": "a calculated one from the Alexandria database", "space_group": "P2_1/c", "cell": {"a": 7.78, "b": 7.732, "c": 7.504, "beta": 108.06}, "sites": [["La", "4e", 0.3088, 0.1734, 0.4281], ["Sc", "2a", 0, 0, 0], ["Sc", "4e", 0.249, 0.6739, 0.2503], ["Ga", "4e", 0.0002, 0.1204, 0.6279], ["Ga", "4e", 0.4175, 0.5399, 0.6277]]}}, "values": {"formation_energy_eV_per_atom": -0.666, "energy_above_hull_meV_per_atom": 0, "cohesive_energy_eV_per_atom": 4.14, "band_gap_eV": 0.0, "states_at_fermi_level_per_eV_per_atom": 0.6, "unenhanced_sommerfeld_coefficient_mJ_per_K2_per_mol_of_atoms": 1.41, "density_g_per_cm3": 5.37, "volume_Å3_per_atom": 23.75, "magnetic_order": "none", "dimensions_of_bonding": 3, "is_polar": false, "nearest_neighbours_Å": {"Ga–Ga": 2.63, "Sc–Ga": 2.86, "La–Ga": 3.11}, "neighbours": {"La": "7 Ga at 3.11 to 3.52 Å, 4 Sc (1 at 3.60, 1 at 3.63 and 2 at 3.74 Å) and 3 La (1 at 3.91 and 2 at 3.92 Å)", "Sc1": "6 Ga (2 at 2.94, 2 at 3.09 and 2 at 3.12 Å), 4 Sc at 3.36 Å and 4 La (2 at 3.60 and 2 at 3.63 Å)", "Sc2": "6 Ga at 2.86 to 2.98 Å, 2 Sc at 3.36 Å and 2 La at 3.74 Å", "Ga1": "1 Ga at 2.63 Å, 5 Sc at 2.86 to 3.09 Å and 3 La (1 at 3.17 and 2 at 3.22 Å)", "Ga2": "1 Ga at 2.65 Å, 4 Sc at 2.86 to 3.12 Å and 4 La at 3.11 to 3.52 Å"}, "lowest_mixture_of_other_formulas": [{"formula": "Sc3Ga2", "space_group": "I4/mcm", "share_of_atoms": 0.556, "formation_energy_eV_per_atom": -0.643, "structure_is_from": "the Materials Project"}, {"formula": "LaGa", "space_group": "Cmcm", "share_of_atoms": 0.444, "formation_energy_eV_per_atom": -0.69, "structure_is_from": "the Materials Project"}], "energy_above_that_mixture_meV_per_atom": -2}, "notes_on_the_results": {"notes": ["The relaxed crystal is itself among the listed phases, one from Alexandria.", "No lower state came from starting with parallel or opposed spins."]}, "run_times": {"relaxation_and_ground_state": ["The learned potential PET-MAD, first guess at the structure, which DFT may not use (18 atoms): 12 s on 4 vCPUs (AMD EPYC).", "r²SCAN single point (18 atoms, 3×3×3 k-mesh, spin-polarised): 48 s on 4 vCPUs (AMD EPYC).", "r²SCAN single point, 12 runs: from 12 s (18 atoms, 120 k-points, light settings) to 88 s (36 atoms, 60 k-points, spin-polarised, light settings) on 16 vCPUs (AMD EPYC), summing to 7.1 min.", "r²SCAN relaxation (18 atoms, 90 k-points, 6 steps): 31 s on 16 vCPUs (AMD EPYC).", "r²SCAN single point with band energies (18 atoms, 120 k-points, bands at 184 k-points): 32 s on 16 vCPUs (AMD EPYC).", "Together these used 2.2 vCPU-hours."]}}